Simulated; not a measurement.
{"formula": "Mg5Pt2Ag", "space_group": "Pbam", "property": "electric field gradients and quadrupole couplings", "method": {"name": "r²SCAN", "program": "dft", "known_error": "These runs use's own PAW data, which differ from the ground state's."}, "notes": ["The gradients are for atoms at rest. Vzz is the tensor's principal value of largest size. A coupling is the size of eQVzz/h, for the isotope's tabulated quadrupole moment Q (Stone, IAEA, INDC(NDS)-0833, 2021). A site's number counts its element's sites in the structure's order.", "Spin–orbit coupling is left out, which can move the gradients at and beside Pt. In our tests it moved some heavy elements' by next to nothing, and Bi's in Bi₂Se₃ by over half.", "We haven't compared a gradient at Pt with measurement, so the known error doesn't cover it."], "caution": "Some of these results are doubtful; see the notes after them.", "values": {"sites": {"Mg1": {"Vzz_1e21_V_per_m2": 0.89, "asymmetry": 0.16, "isotope": "25Mg", "quadrupole_coupling_size_MHz": 4.26, "highest_NQR_line_MHz": 1.27}, "Mg2": {"Vzz_1e21_V_per_m2": 0.99, "asymmetry": 0.47, "isotope": "25Mg", "quadrupole_coupling_size_MHz": 4.79, "highest_NQR_line_MHz": 1.38}, "Mg3": {"Vzz_1e21_V_per_m2": 0.65, "asymmetry": 0.14, "isotope": "25Mg", "quadrupole_coupling_size_MHz": 3.13, "highest_NQR_line_MHz": 0.934}, "Pt": {"Vzz_1e21_V_per_m2": 3.61, "asymmetry": 0.25, "Vzz_axis": "at 37° to its shortest bond (to Mg)"}, "Ag": {"Vzz_1e21_V_per_m2": -1.18, "asymmetry": 0.81}}}, "structure": {"cell": {"a": 5.683, "b": 11.257, "c": 4.292}, "sites": [["Mg", "2a", 0, 0, 0], ["Mg", "4g", 0.0738, 0.2598, 0], ["Mg", "4h", 0.2004, 0.613, 0.5], ["Pt", "4h", 0.1886, 0.8628, 0.5], ["Ag", "2c", 0, 0.5, 0]], "relaxed_in": "r²SCAN", "starting_structure": "a calculated one from the Alexandria database"}, "ground_state": {"method": "r²SCAN", "program": "dft", "energy_above_hull_meV_per_atom": 75, "magnetic_order": "none"}, "notes_on_the_results": {"notes": ["At Pt, a coarser mesh of k-points changes the gradient by 12%.", "By Löwdin's projections in the DFT code, Pt's d orbitals hold 9.50 electrons, and dxy + dx²−y² − (dxz + dyz)/2 − dz² is −0.03, with z along the axis of Vzz. These counts move charge from anions to cations, so they compare only between sites with like neighbours, and to about 0.03 electron. A positive imbalance makes Vzz more positive, but uneven p orbitals, which aren't counted, often outweigh it.", "The gradient at Pt is what is left of large parts that cancel.", "At Mg1, Mg2, Mg3 and Ag, a coarser mesh of k-points may change the gradient by up to a quarter, or by 0.04 × 10²¹ V/m² where it is small.", "Where the asymmetry is near 1, Vzz's sign and axis say little."]}, "run_times": {"this_property": ["r²SCAN single point with electric field gradients (16 atoms, 640 k-points): 2.3 min on 4 vCPUs (Intel Xeon).", "r²SCAN single point with electric field gradients on a coarser k-mesh as a check (16 atoms, 336 k-points): 37 s on 4 vCPUs (Intel Xeon).", "r²SCAN single point (16 atoms, 336 k-points): 27 s on 16 vCPUs (Intel Xeon).", "Together these used 19 vCPU-minutes."]}}